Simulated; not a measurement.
{"formula": "HfSb2", "space_group": "P4/nmm", "property": "plasma frequency and Fermi velocity", "method": {"name": "r²SCAN", "program": "The DFT code and BoltzTraP2 26.3.1", "known_error": "In our tests on 28 metals, its plasma frequencies missed the measured ones by 13% in the median and were mostly too high, most of all in the magnets Fe and FeSn, at 1.7 and 2.6 times the measured."}, "notes": ["BoltzTraP2 interpolated the bands from 864 irreducible k-points. The sums over the Fermi surface are at 300 K, without spin–orbit coupling. The plasma frequency is Drude's, unscreened. All electrons are taken to have one mean free path λ, which isn't calculated. Correlations that make electrons heavier are left out.", "The remaining notes are on the crystal's structure and ground state.", "A real form can lie above another if it is made at high pressure or temperature. DFT can also misrank two forms, as r²SCAN puts rutile above anatase, and hcp Co above bcc."], "structure": {"origin_choice": 2, "cell": {"a": 4.122, "c": 8.552}, "sites": [["Hf", "2c", 0.25, 0.25, 0.2654], ["Sb", "2a", 0.75, 0.25, 0], ["Sb", "2c", 0.25, 0.25, 0.6167]], "relaxed_in": "r²SCAN", "starting_structure": "a calculated one from the Materials Project"}, "values": {"plasma_frequency_eV": 4.22, "rms_fermi_velocity_1e5_m_per_s": 6.51, "resistivity_times_mean_free_path_1e-16_ohm_m2": 19.3, "lowest_plasma_frequency_eV": 2.21, "highest_plasma_frequency_eV": 4.93, "resistivity_times_mean_free_path_along_best_axis_1e-16_ohm_m2": 14.7, "resistivity_times_mean_free_path_along_worst_axis_1e-16_ohm_m2": 51.5}, "ground_state": {"method": "r²SCAN", "program": "dft", "energy_above_hull_meV_per_atom": 69, "magnetic_order": "none"}, "notes_on_the_results": {"notes": ["The plasma frequency is 4.93 eV in the ab plane and 2.21 along c, with a root mean square of 4.22.", "The resistivity times λ is 14.7 × 10⁻¹⁶ Ω m² in the ab plane and 51.5 along c, with a harmonic mean of 19.3.", "The remaining notes are on the crystal's structure and ground state.", "The crystal lies 69 meV per atom above another structure of this formula, a measured one (COD 1540270) in space group Pnnm."]}, "run_times": {"this_property": ["r²SCAN single point with band energies, 2 runs (6 atoms, 294 k-points): 11 s (bands at 60 k-points) and 17 s (bands at 147 k-points) on 4 vCPUs (AMD EPYC).", "r²SCAN single point with band energies, 5 runs (6 atoms, 294 k-points): from 8 s to 13 s (both of those: bands at 320 k-points) on 16 vCPUs (AMD EPYC), summing to 51 s.", "BoltzTraP2, band interpolation and Boltzmann transport, 4 runs (6 atoms, 5 bands): from 4 s (147 irreducible k-points) to 10 s (864 irreducible k-points) on 4 vCPUs (AMD EPYC), summing to 27 s.", "Together these used 17 vCPU-minutes."]}}